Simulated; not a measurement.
{"formula": "Na3La9O3(BO3)8", "space_group": "P-62m", "property": "surface energy and band edges", "of": {"face": "(1 0 -1 1)", "terminations": ["O, with NaOB (out of NaO2B2) at 0.85 Å, O at 1.11 Å, La at 1.46 Å and LaO4B at 1.93 Å beneath it as cut", "O, with OB (out of NaO2B2) at 0.87 Å, O at 1.11 Å, La at 1.46 Å and LaO4B at 1.93 Å beneath it as cut"]}, "method": {"name": "r²SCAN on a slab", "program": "dft"}, "notes": ["The cut isn't flat, but goes round some atoms.", "The cut breaks 17.4 La–O (2.45 to 2.69 Å) and 4.8 Na–O (2.43 to 2.65 Å) bonds per nm², for the two new faces together.", "The slab's two sides differ, so its energy and stress are their means, and any pair of numbers is in the order of the terminations.", "The slab is bare and stoichiometric. A learned potential (PET-OMat) chose its cut.", "The remaining notes are on the crystal's structure and ground state.", "The gap in r²SCAN is typically 20 to 30% too narrow, by our tests."], "caution": "Some of these results are doubtful; see the notes after them.", "values": {"mean_surface_energy_J_per_m2": null, "ionisation_energy_eV": null, "electron_affinity_eV": null}, "structure": {"cell": {"a": 8.901, "c": 8.697}, "sites": [["Na", "3f", 0.3342, 0, 0], ["La", "3g", 0.2832, 0, 0.5], ["La", "6i", 0.652, 0, 0.2331], ["B", "2c", "1/3", "2/3", 0], ["B", "2e", 0, 0, 0.2081], ["B", "4h", "1/3", "2/3", 0.3227], ["O", "3g", 0.7427, 0, 0.5], ["O", "6i", 0.1552, 0, 0.2106], ["O", "6j", 0.1833, 0.6781, 0], ["O", "12l", 0.1794, 0.5134, 0.3169]], "relaxed_in": "r²SCAN", "starting_structure": "a measured one from the Crystallography Open Database", "slab": {"atoms": 141, "thickness_A": 17.3, "surface_cell": {"a": 8.9, "b": 12.44, "gamma": 69.0}}}, "ground_state": {"method": "r²SCAN", "program": "dft", "energy_above_hull_meV_per_atom": 0, "magnetic_order": "none"}, "notes_on_the_results": {"notes": ["As cut, the slab has an electric field inside, from a polar cut or from charge that passes between its sides, and it wasn't relaxed. Another termination of this face needn't have one. Such a field tilts a slab's levels, and makes its energy depend on its thickness. So its figures are unreliable, and none is given as a value."], "on_the_method": {"known_error": "None applies, since it gives no value."}}, "run_times": {"this_property": ["The learned potential PET-OMat, first guess at the structure, which DFT may not use (47 atoms): 15 s on 4 vCPUs (AMD EPYC).", "The learned potential PET-OMat, screening and relaxations of candidate slabs, 7 runs: from 9 s (at most 128 atoms) to 12 min (at most 200 atoms, 8 faces) on 16 vCPUs, summing to 29 min.", "r²SCAN relaxation in a fixed cell, 4 runs (cell with vacuum): from 85 s (94 atoms, 4 k-points, 8 steps) to 4.0 min (235 atoms, 2 k-points, 8 steps) on 16 vCPUs (Intel Xeon), summing to 10 min.", "r²SCAN single point, 16 runs: from 31 s (47 atoms, 42 k-points) to 20 min (235 atoms, 25 k-points, cell with vacuum) on 16 vCPUs (Intel Xeon), summing to 79 min.", "r²SCAN single point, 4 runs (47 atoms): from 41 s (3×3×3 k-mesh) to 83 s (30 k-points) on 4 vCPUs (Intel Xeon), summing to 4.3 min.", "r²SCAN single point with band energies, 2 runs (cell with vacuum): 5.3 min (141 atoms, 9 k-points, bands at 20 k-points) and 18 min (235 atoms, 6 k-points, bands at 14 k-points) on 16 vCPUs (Intel Xeon).", "r²SCAN single point with band energies (47 atoms, 3×3×3 k-mesh, bands at 1 k-point): 43 s on 4 vCPUs (Intel Xeon).", "HSE06 single point, 3 runs: from 67 s (47 atoms, 3×3×3 k-mesh) to 12 min (141 atoms, 2 k-points, cell with vacuum) on 16 vCPUs (Intel Xeon), summing to 17 min.", "Together these used 42 vCPU-hours.", "These runs were for 5 cuts of its faces together."]}}